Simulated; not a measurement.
{"formula": "BaAu2InSn", "space_group": "P4/nmm", "property": "surface energy and work function", "of": {"face": "(0 0 1)", "terminations": ["In, with 2 Au at 1.26 Å beneath it as cut", "Ba, with Au at 1.36 Å beneath it as cut"]}, "method": {"name": "r²SCAN on a slab", "program": "dft", "known_error": "In our r²SCAN tests, work functions were 0.2 eV too low on average and up to 0.7 (37 faces of 16 crystals), and five elements' mean surface energies within 21% of measurement; compounds' are untested."}, "notes": ["The surface stress is rough: in our test on one face of a metal, it went from 0.8 to 1.9 N/m with the mesh and the thickness.", "The cut breaks 20.4 Ba–In (3.77 to 3.93 Å), 16.3 Ba–Au (3.64 Å) and 4.1 Au–In (2.76 Å) bonds per nm², for the two new faces together.", "The slab's two sides differ, so its energy and stress are their means, and any pair of numbers is in the order of the terminations.", "The slab is bare and stoichiometric. A learned potential (PET-OMat) chose its cut and starting positions, from which r²SCAN relaxed it, with its middle held. A reconstruction may have been missed, and no other thickness was tried.", "The values leave out spin–orbit coupling."], "structure": {"origin_choice": 2, "cell": {"a": 4.949, "c": 10.815}, "sites": [["Ba", "2c", 0.25, 0.25, 0.2467], ["Au", "2a", 0.75, 0.25, 0], ["Au", "2c", 0.25, 0.25, 0.6276], ["In", "2c", 0.25, 0.25, 0.8831], ["Sn", "2b", 0.75, 0.25, 0.5]], "relaxed_in": "r²SCAN", "starting_structure": "a calculated one from the Open Quantum Materials Database", "slab": {"atoms": 20, "thickness_A": 21.6, "surface_cell": {"a": 4.95, "b": 4.95, "gamma": 90.0}}}, "values": {"mean_surface_energy_J_per_m2": 0.79, "work_function_eV": [4.03, 1.88], "mean_tensile_surface_stress_averaged_over_directions_N_per_m": 0.6, "outer_atoms_move_out_from_slab_middle_A": [{"In": -0.01}, {"Ba": -0.17}]}, "ground_state": {"method": "r²SCAN", "program": "dft", "energy_above_hull_meV_per_atom": 23, "magnetic_order": "none"}, "notes_on_the_results": {"notes": ["Another cut of this face gives 0.78 J/m², as the mean of its two sides."]}, "run_times": {"this_property": ["The learned potential PET-OMat, first guess at the structure, which DFT may not use (10 atoms): 9 s on 4 vCPUs (AMD EPYC).", "The learned potential PET-OMat, screening and relaxations of candidate slabs, 3 runs (at most 112 atoms): from 27 s (1 face) to 7.2 min (13 faces) on 16 vCPUs (AMD EPYC), summing to 8.6 min.", "r²SCAN relaxation in a fixed cell, 4 runs (cell with vacuum): from 66 s (20 atoms, 64 k-points, 4 steps) to 1.7 min (40 atoms, 18 k-points, 5 steps) on 16 vCPUs (Intel Xeon), summing to 5.5 min.", "r²SCAN single point, 8 runs: from 7 s (10 atoms, 726 k-points) to 1.7 min (40 atoms, 40 k-points, cell with vacuum) on 16 vCPUs, summing to 6.8 min.", "Together these used 5.6 vCPU-hours.", "These runs were for 4 cuts of its faces together."]}}